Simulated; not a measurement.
{"formula": "K2BaCr2O8", "space_group": "R-3m", "property": "infrared spectrum", "method": {"name": "r²SCAN, from the harmonic vibrations at Γ and the Born charges", "program": "dft", "known_error": "In our tests of r²SCAN on 200 measured infrared and Raman lines of 41 crystals, half of the frequencies were within 1.6% and nine in ten within 7%, soft ones worst, but no intensity was compared with a measurement."}, "notes": ["By symmetry, the optical modes are 5A1g + 6Eg, seen in Raman spectra alone; 5A2u + 6Eu, seen in infrared spectra alone; and A1u + A2g, seen in neither.", "Only a few kinds of bond are examined in naming a mode's motion, so it may also stretch others.", "The lines are at their harmonic, transverse frequencies. Stability away from Γ wasn't calculated. Intensities are areas, averaged over directions and for a mole of the formula as it's written. A relative one has the largest as 100, and is null where symmetry forbids the line. Brackets give the direction of the field that is absorbed. Only the main shares of the kinetic energy are given.", "The remaining notes are on the crystal's structure and ground state.", "In a chromate or an alkali metal's vanadate, the gap in r²SCAN can be too wide, as four were by 15 to 23% in our tests."], "caution": "Some of these results are doubtful; see the notes after them.", "structure": {"cell": {"a": 5.698, "c": 21.536}, "sites": [["K", "6c", 0, 0, 0.2011], ["Ba", "3a", 0, 0, 0], ["Cr", "6c", 0, 0, 0.4062], ["O", "6c", 0, 0, 0.33], ["O", "18h", 0.157, 0.843, 0.5688]], "relaxed_in": "r²SCAN", "starting_structure": "a calculated one from the Materials Cloud three-dimensional crystals database, as copied in the data set Massive Atomic Diversity"}, "values": {"infrared_active_lines": 11, "strongest_line_cm-1": 915, "its_intensity_km_per_mol": 3272, "total_intensity_km_per_mol": 5393, "highest_polar_longitudinal_frequency_cm-1": 986, "lines": [{"frequency_cm-1": 29, "symmetry": "Eu (⊥ c)", "relative_intensity": 3, "raman_active": false, "kinetic_energy": "Ba 48%, O 42%"}, {"frequency_cm-1": 93, "symmetry": "A2g", "relative_intensity": null, "raman_active": false, "kinetic_energy": "O 100%", "motion": "turns CrO₄ groups"}, {"frequency_cm-1": 102, "symmetry": "Eg", "relative_intensity": null, "raman_active": true, "kinetic_energy": "O 55%, Cr 41%", "motion": "shifts CrO₄ groups"}, {"frequency_cm-1": 106, "symmetry": "A1u", "relative_intensity": null, "raman_active": false, "kinetic_energy": "O 100%", "motion": "turns CrO₄ groups"}, {"frequency_cm-1": 117, "symmetry": "Eu (⊥ c)", "relative_intensity": 7, "raman_active": false, "kinetic_energy": "K 77%, O 16%"}, {"frequency_cm-1": 128, "symmetry": "Eg", "relative_intensity": null, "raman_active": true, "kinetic_energy": "K 91%"}, {"frequency_cm-1": 130, "symmetry": "A1g", "relative_intensity": null, "raman_active": true, "kinetic_energy": "K 73%"}, {"frequency_cm-1": 149, "symmetry": "A2u (∥ c)", "relative_intensity": 0, "raman_active": false, "kinetic_energy": "Ba 50%, K 47%"}, {"frequency_cm-1": 154, "symmetry": "A1g", "relative_intensity": null, "raman_active": true, "kinetic_energy": "Cr 38%, O 35%, K 27%", "motion": "shifts CrO₄ groups"}, {"frequency_cm-1": 155, "symmetry": "A2u (∥ c)", "relative_intensity": 7, "raman_active": false, "kinetic_energy": "K 35%, Cr 24%, O 23%"}, {"frequency_cm-1": 158, "symmetry": "Eg", "relative_intensity": null, "raman_active": true, "kinetic_energy": "O 92%", "motion": "turns CrO₄ groups"}, {"frequency_cm-1": 159, "symmetry": "Eu (⊥ c)", "relative_intensity": 9, "raman_active": false, "kinetic_energy": "O 73%, Ba 19%", "motion": "turns CrO₄ groups"}, {"frequency_cm-1": 365, "symmetry": "Eg", "relative_intensity": null, "raman_active": true, "kinetic_energy": "O 100%", "motion": "bends CrO₄ groups"}, {"frequency_cm-1": 372, "symmetry": "Eu (⊥ c)", "relative_intensity": 0, "raman_active": false, "kinetic_energy": "O 100%", "motion": "bends CrO₄ groups"}, {"frequency_cm-1": 398, "symmetry": "Eu (⊥ c)", "relative_intensity": 1, "raman_active": false, "kinetic_energy": "O 76%, Cr 24%", "motion": "bends CrO₄ groups"}, {"frequency_cm-1": 412, "symmetry": "A2u (∥ c)", "relative_intensity": 3, "raman_active": false, "kinetic_energy": "O 80%, Cr 20%", "motion": "bends CrO₄ groups"}, {"frequency_cm-1": 416, "symmetry": "Eg", "relative_intensity": null, "raman_active": true, "kinetic_energy": "O 80%, Cr 20%", "motion": "bends CrO₄ groups"}, {"frequency_cm-1": 433, "symmetry": "A1g", "relative_intensity": null, "raman_active": true, "kinetic_energy": "O 87%", "motion": "bends CrO₄ groups"}, {"frequency_cm-1": 913, "symmetry": "Eg", "relative_intensity": null, "raman_active": true, "kinetic_energy": "O 65%, Cr 35%", "motion": "stretches Cr–O antisymmetrically"}, {"frequency_cm-1": 914, "symmetry": "A1g", "relative_intensity": null, "raman_active": true, "kinetic_energy": "O 99%", "motion": "stretches Cr–O symmetrically"}, {"frequency_cm-1": 914, "symmetry": "A2u (∥ c)", "relative_intensity": 2, "raman_active": false, "kinetic_energy": "O 98%", "motion": "stretches Cr–O symmetrically"}, {"frequency_cm-1": 915, "symmetry": "Eu (⊥ c)", "relative_intensity": 100, "raman_active": false, "kinetic_energy": "O 65%, Cr 35%", "motion": "stretches Cr–O antisymmetrically"}, {"frequency_cm-1": 929, "symmetry": "A2u (∥ c)", "relative_intensity": 31, "raman_active": false, "kinetic_energy": "O 70%, Cr 30%", "motion": "stretches Cr–O antisymmetrically"}, {"frequency_cm-1": 945, "symmetry": "A1g", "relative_intensity": null, "raman_active": true, "kinetic_energy": "O 67%, Cr 33%", "motion": "stretches Cr–O antisymmetrically"}]}, "ground_state": {"method": "r²SCAN", "program": "dft", "energy_above_hull_meV_per_atom": 0, "magnetic_order": "none"}, "notes_on_the_results": {"notes": ["The Born charges, as means over directions and each element's atoms, are 1.36 for K, 2.73 for Ba, 2.87 for Cr and −1.40 for O. A line's dipole needn't follow from the mean Born charges, since their principal values run from 2.10 to 3.04 for Ba and from −2.79 to −0.68 for O.", "The polar mode at 29 cm⁻¹ is so soft that a small error in the forces would move it far."]}, "run_times": {"this_property": ["r²SCAN DFPT Γ-point phonons, permittivity and Born charges with their ground state (13 atoms, 4×4×4 k-mesh, further k-points of its own for the field's response): 18 s on 16 vCPUs (Intel Xeon)."]}}